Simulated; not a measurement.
{"formula": "Rb3CmO4", "space_group": "P2/c", "property": "magnetic ordering temperature, exchange couplings and magnons", "method": {"name": "r²SCAN fit to collinear orders' energies, with a classical Monte Carlo", "program": "The DFT code and UppASD 6.0.2", "known_error": "Our tests had too few crystals with such spins to give its error."}, "notes": ["These values belong to the calculated collinear order, which may well not be the real one, and another order would have others.", "The couplings are from the energies of collinear orders, with the relaxed crystal held. 14 runs were made, in cells of up to 32 atoms. The k-meshes have 30 to 60 points.", "The Curie–Weiss temperature is much rougher than an ordering temperature, and can have the wrong sign where couplings compete.", "With the same couplings, quantum spins S would have mean-field and Curie–Weiss temperatures (S + 1)/S times as large as these classical ones.", "The remaining notes are on the crystal's structure and ground state.", "Nearly all the compounds of Cm from which the hull is built are copies of like elements' compounds, so a missing competing phase is likelier than usual.", "A partly filled 5f shell has several states in r²SCAN, and a calculation can end in one that is up to 0.1 eV per atom above the lowest, with another gap and another ranking of the magnetic orders.", "The ground state's moments on curium are the spins alone, without the orbital moments that spin–orbit coupling brings. The real moments on curium, and their order, may be quite different, or they may vanish.", "r²SCAN puts the filled 5f levels of curium too high and the empty ones too low, so the real gap may be much wider than r²SCAN's, as it was by 1.5 to 2 eV in our tests of three dioxides.", "r²SCAN can choose the wrong magnetic order, or give one to a crystal that really has none."], "caution": "Some of these results are doubtful; see the notes after them.", "structure": {"cell": {"a": 6.898, "b": 7.736, "c": 6.38, "beta": 109.58}, "sites": [["Rb", "2e", 0, 0.1154, 0.25], ["Rb", "2e", 0, 0.6405, 0.25], ["Rb", "2f", 0.5, 0.3862, 0.25], ["Cm", "2f", 0.5, 0.8929, 0.25], ["O", "4g", 0.3002, 0.2966, 0.576], ["O", "4g", 0.3239, 0.0829, 0.0238]], "relaxed_in": "r²SCAN", "starting_structure": "a guess, made by putting other elements into another crystal's structure, with its cell estimated from like compounds, by learned potentials and a fit to DFT's volumes"}, "values": {"curie_temperature_K": null}, "ground_state": {"method": "r²SCAN", "program": "dft", "energy_above_hull_meV_per_atom": 0, "magnetic_order": "ferromagnetic", "kind_of_order_is_decided_in_this_method": false}, "notes_on_the_results": {"notes": ["Because of the f moments of Cm, none of the figures below is given as a value.", "They are fitted to E = −Σ J e·e over pairs of unit vectors, so a positive J favours parallel spins. There are 5 couplings, out to 6.9 Å, which take in those of longer bonds. Of the couplings, 1 is too small to tell from none, and taken as none. The fit misses the energies by 0.10 meV per spin, where those energies span 15 meV per spin. The spins are Cm 5.0 μB, by the orders' net moments. Spin–orbit coupling is left out, and the functional describes the f moments of Cm badly, so what follows may be far from the truth.", "The chief couplings in meV, each with the first atom's number of such neighbours: Cm–Cm +7.21 (2 at 3.59 Å), +0.93 (2 at 6.38 Å), +0.10 (2 at 6.76 Å), +0.29 (2 at 6.90 Å).", "All of one atom's couplings add up to: Cm +17.1 meV.", "In the model this order is stable against every small turn, so no spiral, canting or other order lies lower.", "In a classical Monte Carlo (UppASD) it orders at 15 K, against 66 K in mean field. In one direction its order has next to no stiffness, since its layers or chains are hardly coupled or since couplings cancel, and a lone layer or chain of such spins never quite orders. So the Monte Carlo's figure is only an estimate: the temperature at which the order spreads across the finite sample that was simulated, or across one of its layers. Whether and where the real crystal orders would depend on its anisotropy and on quantum fluctuations, which are left out. The Curie–Weiss temperature is +66 K for these classical spins.", "Magnons, by UppASD's linear spin-wave theory without anisotropy: their band is 12 meV wide, and some spins twist almost freely, at least in one direction, so no stiffness is given for the long waves.", "The remaining notes are on the crystal's structure and ground state.", "The magnetic order is undecided, since the lowest states are too close to rank with confidence.", "The gap depends on the order: in r²SCAN and on the same k-points, another state, with opposed spins and no net moment, has a gap that is 0.06 eV wider."]}, "run_times": {"this_property": ["r²SCAN single point, 14 runs (spin-polarised): from 20 s (16 atoms, 60 k-points) to 75 s (32 atoms, 36 k-points) on 16 vCPUs, summing to 10 min.", "UppASD, classical Heisenberg Monte Carlo temperature scan with the model's ground state and spin waves (2 spins and 8 couplings per cell, supercells of some thousands of spins): 16 s on 16 vCPUs (Intel Xeon).", "Together these used 2.7 vCPU-hours."]}}